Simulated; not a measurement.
{"formula": "Pr2Ni2In", "space_group": "P4/mbm", "property": "electron–phonon coupling and superconductivity", "method": {"name": "Harmonic phonons and their coupling to the electrons by linear response in r²SCAN, without spin–orbit coupling, and then the isotropic Eliashberg equations, with an assumed μ* of 0.13, the conventional value (arXiv:cond-mat/9604124), which we take at the phonons' root mean square energy", "program": "our DFT code", "known_error": "In our tests on 39 superconductors it gave 0.3 to 5.5 times the measured transition temperature, and typically 1.3 times, on 20 its λ was typically 1.5 times the value inferred from experiment, and a few metals that hardly superconduct, or don't, got transitions of up to 12 K, but no crystal in those tests has 4f moments."}, "notes": ["The mesh of phonons stands for a supercell 13 Å wide. The electrons' smearing of 0.4 eV, with which the phonons were calculated, can hide a weak charge-density wave. For the sums over the Fermi surface, the phonons and their coupling were interpolated onto a much denser mesh.", "Spin fluctuations are left out, and if they are strong here they would lower the transition, or remove it. The 4f moments of Pr, which would break the pairs and could remove any transition, are left out.", "In our test, V and two compounds of Ni got three to five times their measured transitions, and other crystals that are rich in V, Cr or Ni may too.", "Our own script gets the gap at 0 K, which is Δ and not 2Δ, from the isotropic transition by Mitrović's fit, the coherence length from that gap, and the penetration depth from λ and the plasma energy, as means over directions for a crystal without defects.", "The remaining notes are on the crystal's structure and ground state.", "A real form can lie above another if it is made at high pressure or temperature. DFT can also misrank two forms, as r²SCAN puts rutile above anatase, and hcp Co above bcc.", "Pr is calculated as trivalent, with its 4f electrons held in the core, so their moment and levels are left out. Its PAW file is pslibrary's, regenerated with an added f projector that was set by agreement with VASP."], "caution": "Some of these results are doubtful; see the notes after them.", "values": {"electron_phonon_coupling_lambda": 0.52, "lambda_by_the_element_that_moves": {"Pr": 0.21, "Ni": 0.2, "In": 0.12}, "three_lowest_branches_share_of_lambda_percent": 16, "most_strongly_coupled_share_of_the_zone_that_gives_half_of_lambda_percent": 45, "superconducting_temperature_without_4f_moments_K": 0.99, "superconducting_temperature_at_other_mu_star_without_4f_moments_K": {"0.10": 1.6, "0.16": 0.54}, "superconducting_temperature_anisotropic_without_4f_moments_K": 1.0, "superconducting_temperature_by_mcmillans_formula_without_4f_moments_K": 1.1, "superconducting_temperature_by_allen_and_dynes_formula_without_4f_moments_K": 1.1, "superconducting_gap_without_4f_moments_meV": 0.15, "london_penetration_depth_without_4f_moments_nm": 67, "coherence_length_without_4f_moments_nm": 380, "sommerfeld_coefficient_with_phonon_enhancement_mJ_per_K2_per_mol_of_formula_units": 11, "states_of_both_spins_at_fermi_level_per_eV_per_atom": 0.64, "plasma_energy_eV": 3.6, "root_mean_square_fermi_speed_1e6_m_per_s": 0.42, "coupling_weighted_logarithmic_mean_phonon_energy_meV": 10, "coupling_weighted_root_mean_square_phonon_energy_meV": 12, "lambda_times_mean_square_phonon_energy_meV2": 73, "phonon_energy_below_which_half_of_lambda_lies_meV": 10, "highest_phonon_energy_meV": 21}, "structure": {"cell": {"a": 7.55, "c": 3.859}, "sites": [["Pr", "4g", 0.179, 0.679, 0], ["Ni", "4h", 0.3852, 0.8852, 0.5], ["In", "2b", 0, 0, 0.5]], "relaxed_in": "r²SCAN", "starting_structure": "a calculated one from the Materials Project"}, "ground_state": {"method": "r²SCAN", "program": "our DFT code", "energy_above_hull_meV_per_atom": 25, "magnetic_order_without_4f_moments": "none"}, "notes_on_the_results": {"notes": ["The anisotropic transition temperature is from equations that let the gap vary over the Fermi surface, and follow the density of states away from the Fermi level. At a quarter of that temperature, the middle 90% of the states at the Fermi level have gaps of 0.126 to 0.179 meV, a spread of 36% of their mean. With a transition under 1 K, that spread is unsure, and isn't among the values.", "With an eighth of the points on the mesh for the Fermi surface, λ comes out within 1%, and the transition within 0.1 K. The full mesh's density of states is within 3% of the converged one. The phonons' own mesh wasn't refined. At q = (0.5, 0, 0) and q = (0.5, 0, 0.5) in the reciprocal axes of the cell that is given, where a distortion would double the primitive cell, the phonons are merely interpolated, so an instability there could be missed.", "The remaining notes are on the crystal's structure and ground state.", "The crystal lies 25 meV per atom above another structure of this formula, one built by analogy with a form of Sm₂Ni₂In, in space group Cmmm."]}, "run_times": {"this_property": ["Our DFT code, r²SCAN single point, 2 runs (10 atoms): 9 s (54 k-points) and 23 s (400 k-points) on 4 vCPUs (Intel Xeon).", "Our DFT code, r²SCAN relaxation (10 atoms, 180 k-points, 5 steps): 8 s on 16 vCPUs (AMD EPYC).", "Our DFT code, r²SCAN DFPT electron–phonon coupling with its ground state, Boltzmann resistivity and Eliashberg equations (10 atoms, 216 k-points, 8-point q-mesh, 4,096-point fine k- and q-mesh): 62 min on 60 vCPUs (Intel Xeon).", "Together these used 62 vCPU-hours."]}}